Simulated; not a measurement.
{"formula": "RaGdCuSe3", "space_group": "Cmcm", "property": "Mössbauer parameters", "of": {"nucleus": "155Gd"}, "method": {"name": "r²SCAN+rVV10", "program": "dft", "known_error": "In our tests its isomer shifts missed 17 measured ones by 0.02 mm/s on average, of a range of 0.7."}, "notes": ["The parameters are for atoms at rest. Velocities are for the γ ray of 86.5 keV. The coupling is eQVzz, for the ground level's tabulated quadrupole moment Q of +1270 mb (Stone, IAEA, INDC(NDS)-0833, 2021).", "The isomer shift is against a source in SmPd₃, from the density at the nucleus by a straight line that is fitted to the measured shifts of 17 sites. Thirteen of those sites are in closely related silicides, and none is in an oxide. In our tests on three metals, Vzz was 0.4 to 1.6 times the measured one.", "Spin–orbit coupling is left out, which can move the gradients at and beside Gd. In our tests it moved some heavy elements' by next to nothing, and Bi's in Bi₂Se₃ by over half.", "The gradients are those of the magnetic state, whose order, uneven filling of the orbitals or slight distortion can give a site a gradient or an asymmetry that the structure's symmetry forbids.", "The remaining notes are on the crystal's structure and ground state.", "Nearly all the compounds of Ra from which the hull is built are copies of like elements' compounds, so a missing competing phase is likelier than usual.", "The gap in r²SCAN+rVV10 is typically 20 to 30% too narrow, by our tests.", "r²SCAN+rVV10 can choose the wrong magnetic order, or give one to a crystal that really has none."], "values": {"sites": {"Gd": {"isomer_shift_mm_per_s": 0.55, "quadrupole_coupling_mm_per_s": 1.38, "Vzz_1e21_V_per_m2": 3.14, "asymmetry": 0.7, "Vzz_axis": "at 90° to its shortest bond (to Se)"}}}, "structure": {"cell": {"a": 4.204, "b": 14.233, "c": 10.713}, "sites": [["Ra", "4c", 0, 0.2558, 0.25], ["Gd", "4a", 0, 0, 0], ["Cu", "4c", 0, 0.5346, 0.25], ["Se", "4c", 0, 0.9367, 0.25], ["Se", "8f", 0, 0.3671, 0.5615]], "relaxed_in": "r²SCAN+rVV10", "starting_structure": "a guess, made by putting other elements into another crystal's structure, with its cell estimated from like compounds, by learned potentials and a fit to DFT's volumes"}, "ground_state": {"method": "r²SCAN+rVV10", "program": "dft", "energy_above_hull_meV_per_atom": 0, "magnetic_order": "antiferromagnetic"}, "notes_on_the_results": {"notes": ["No hyperfine field is given, since in our tests at Eu and Gd its contact part was 3 to 8 times the whole measured field."]}, "run_times": {"this_property": ["r²SCAN+rVV10 single point with electric field gradients (24 atoms, 72 k-points, spin-polarised): 2.6 min on 16 vCPUs (Intel Xeon)."]}}